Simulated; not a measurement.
{"formula": "LuAlO3", "space_group": "I4/mcm", "property": "infrared spectrum", "method": {"name": "r²SCAN, from the harmonic vibrations at Γ and the Born charges", "program": "dft", "known_error": "In our tests of r²SCAN on 200 measured infrared and Raman lines of 41 crystals, half of the frequencies were within 1.6% and nine in ten within 7%, soft ones worst, but no intensity was compared with a measurement."}, "notes": ["Only a few kinds of bond are examined in naming a mode's motion, so it may also stretch others.", "The lines are at their harmonic, transverse frequencies, and a negative one is imaginary. Stability away from Γ wasn't calculated. Intensities are areas, averaged over directions and for a mole of the formula as it's written. A relative one has the largest as 100, and is null where symmetry forbids the line. Brackets give the direction of the field that is absorbed. Only the main shares of the kinetic energy are given.", "The remaining notes are on the crystal's structure and ground state.", "The gap in r²SCAN is typically 20 to 30% too narrow, by our tests."], "caution": "Some of these results are doubtful; see the notes after them.", "structure": {"cell": {"a": 5.162, "c": 7.357}, "sites": [["Lu", "4b", 0, 0.5, 0.25], ["Al", "4c", 0, 0, 0], ["O", "4a", 0, 0, 0.25], ["O", "8h", 0.1855, 0.6855, 0]], "relaxed_in": "r²SCAN", "starting_structure": "a guess, made by putting other elements into another crystal's structure, and relaxing or resizing it with learned potentials"}, "values": {"infrared_active_lines": 8, "strongest_line_cm-1": null, "as_calculated_for_the_unstable_structure": {"strongest_line_cm-1": 439, "its_intensity_km_per_mol": 1281, "total_intensity_km_per_mol": 4098, "highest_polar_longitudinal_frequency_cm-1": 871, "lines": [{"frequency_cm-1": -208, "symmetry": "Eg", "relative_intensity": null, "raman_active": true, "kinetic_energy": "O 90%"}, {"frequency_cm-1": 105, "symmetry": "Eu (⊥ c)", "relative_intensity": 64, "raman_active": false, "kinetic_energy": "O 62%, Lu 26%"}, {"frequency_cm-1": 137, "symmetry": "Eg", "relative_intensity": null, "raman_active": true, "kinetic_energy": "Lu 90%"}, {"frequency_cm-1": 137, "symmetry": "B2g", "relative_intensity": null, "raman_active": true, "kinetic_energy": "Lu 100%"}, {"frequency_cm-1": 195, "symmetry": "A2u (∥ c)", "relative_intensity": 37, "raman_active": false, "kinetic_energy": "O 49%, Lu 30%, Al 21%"}, {"frequency_cm-1": 335, "symmetry": "Eu (⊥ c)", "relative_intensity": 0, "raman_active": false, "kinetic_energy": "O 84%"}, {"frequency_cm-1": 399, "symmetry": "A1g", "relative_intensity": null, "raman_active": true, "kinetic_energy": "O 100%"}, {"frequency_cm-1": 410, "symmetry": "B1u", "relative_intensity": null, "raman_active": false, "kinetic_energy": "O 100%"}, {"frequency_cm-1": 439, "symmetry": "Eu (⊥ c)", "relative_intensity": 100, "raman_active": false, "kinetic_energy": "Al 59%, O 40%"}, {"frequency_cm-1": 478, "symmetry": "A2u (∥ c)", "relative_intensity": 64, "raman_active": false, "kinetic_energy": "Al 53%, O 47%"}, {"frequency_cm-1": 507, "symmetry": "Eu (⊥ c)", "relative_intensity": 8, "raman_active": false, "kinetic_energy": "Al 98%", "motion": "stretches Al–O"}, {"frequency_cm-1": 518, "symmetry": "Eg", "relative_intensity": null, "raman_active": true, "kinetic_energy": "O 100%"}, {"frequency_cm-1": 519, "symmetry": "B1g", "relative_intensity": null, "raman_active": true, "kinetic_energy": "O 100%", "motion": "stretches Al–O"}, {"frequency_cm-1": 557, "symmetry": "A2g", "relative_intensity": null, "raman_active": false, "kinetic_energy": "O 100%", "motion": "stretches Al–O"}, {"frequency_cm-1": 560, "symmetry": "B2g", "relative_intensity": null, "raman_active": true, "kinetic_energy": "O 100%"}, {"frequency_cm-1": 569, "symmetry": "A1u", "relative_intensity": null, "raman_active": false, "kinetic_energy": "Al 100%", "motion": "stretches Al–O"}, {"frequency_cm-1": 686, "symmetry": "Eu (⊥ c)", "relative_intensity": 26, "raman_active": false, "kinetic_energy": "O 91%", "motion": "stretches Al–O"}, {"frequency_cm-1": 791, "symmetry": "A2u (∥ c)", "relative_intensity": 20, "raman_active": false, "kinetic_energy": "O 84%, Al 16%", "motion": "stretches Al–O"}, {"frequency_cm-1": 819, "symmetry": "A2g", "relative_intensity": null, "raman_active": false, "kinetic_energy": "O 100%", "motion": "stretches Al–O"}]}}, "ground_state": {"method": "r²SCAN", "program": "dft", "energy_above_hull_meV_per_atom": 100, "magnetic_order": "none"}, "notes_on_the_results": {"notes": ["By symmetry, the optical modes are A1g + B1g + 2B2g + 3Eg, seen in Raman spectra alone; 3A2u + 5Eu, seen in infrared spectra alone; and A1u + 2A2g + B1u, seen in neither.", "No line or strength counts as a value, since the structure is unstable.", "The Born charges, as means over directions and each element's atoms, are 3.99 for Lu, 2.90 for Al and −2.30 for O.", "An imaginary frequency means that in r²SCAN the crystal would distort along that vibration. Moving the atoms along the vibration at 208i cm⁻¹ would lower the space group to C2/c or C2/m, or further, depending on how its components are combined.", "The remaining notes are on the crystal's structure and ground state.", "Another structure of this formula, one from the Materials Project in space group Pnma, lies 92 meV per atom below the crystal."]}, "run_times": {"this_property": ["r²SCAN DFPT Γ-point phonons, permittivity and Born charges with their ground state (10 atoms, 5×5×5 k-mesh, further k-points of its own for the field's response): 17 s on 16 vCPUs (Intel Xeon)."]}}